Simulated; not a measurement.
{"formula": "Mo2Co3Ir3", "space_group": "Amm2", "property": "plasma frequency and Fermi velocity", "method": {"name": "r²SCAN", "program": "The DFT code and BoltzTraP2 26.3.1", "known_error": "In our tests on 28 metals, its plasma frequencies missed the measured ones by 13% in the median and were mostly too high, most of all in the magnets Fe and FeSn, at 1.7 and 2.6 times the measured."}, "notes": ["BoltzTraP2 interpolated the bands from 416 irreducible k-points. The sums over the Fermi surface are at 300 K, without spin–orbit coupling. The plasma frequency is Drude's, unscreened. All electrons are taken to have one mean free path λ, which isn't calculated. Correlations that make electrons heavier are left out.", "These are the figures of the magnetic order that is given, and can change much with that order.", "The remaining notes are on the crystal's structure and ground state.", "r²SCAN puts the magnetic metals Cr, Fe and Co too low in energy beside many of their compounds, so one that has been made can seem unstable, most of all where that element is among its competing phases.", "r²SCAN can give a metal moments that are too large, or that the real one lacks, and can choose the wrong order."], "values": {"plasma_frequency_eV": 2.57, "rms_fermi_velocity_1e5_m_per_s": 2.34, "resistivity_times_mean_free_path_1e-16_ohm_m2": 19.6, "lowest_plasma_frequency_eV": 2.28, "highest_plasma_frequency_eV": 2.81, "resistivity_times_mean_free_path_along_best_axis_1e-16_ohm_m2": 15.9, "resistivity_times_mean_free_path_along_worst_axis_1e-16_ohm_m2": 24.1}, "structure": {"cell": {"a": 4.289, "b": 5.391, "c": 9.15}, "sites": [["Mo", "2a", 0, 0, 0], ["Mo", "2b", 0.5, 0, 0.3319], ["Co", "2a", 0, 0, 0.4942], ["Co", "4e", 0.5, 0.2436, 0.576], ["Ir", "2b", 0.5, 0, 0.8295], ["Ir", "4d", 0, 0.247, 0.7398]], "relaxed_in": "r²SCAN", "starting_structure": "a calculated one from the Open Quantum Materials Database"}, "ground_state": {"method": "r²SCAN", "program": "dft", "energy_above_hull_meV_per_atom": 81, "magnetic_order": "antiferromagnetic"}, "notes_on_the_results": {"notes": ["The plasma frequency is 2.81 eV along b, 2.61 along c and 2.28 along a, with a root mean square of 2.57. On their own k-mesh, these sums have 0.61 states per eV and atom at the Fermi level.", "The resistivity times λ is 15.9 × 10⁻¹⁶ Ω m² along b, 20.5 along c and 24.1 along a, with a harmonic mean of 19.6."]}, "run_times": {"this_property": ["r²SCAN single point with band energies, 6 runs (16 atoms, 432 k-points, spin-polarised): from 88 s (bands at 75 k-points) to 5.7 min (bands at 320 k-points) on 16 vCPUs (Intel Xeon), summing to 16 min.", "BoltzTraP2, band interpolation and Boltzmann transport, 3 runs (16 atoms, 22 bands): from 5 s (75 irreducible k-points) to 7 s (416 irreducible k-points) on 4 vCPUs (Intel Xeon), summing to 17 s.", "Together these used 4.4 vCPU-hours."]}}